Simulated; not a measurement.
{"formula": "IrAl0.75Mg2.25", "space_group": "P6_3/mmc", "property": "random alloy", "of": {"alloy": "Ir(Al1-xMgx)3", "x": 0.75}, "method": {"name": "r²SCAN on a special quasirandom cell of 64 atoms, at 0 K and without the entropy of mixing", "program": "The DFT code, and icet 4.0 for the arrangement", "known_error": "We have no test on such alloys, and in our tests on eight alloys of two metals, the mixing energy missed the measured or fitted one by 17 meV per atom on average, and by 48 in Cu–Au."}, "notes": ["Neither end member was found to have moments, and the cell was calculated without spin.", "The distances are means over each shared site's 9 or 11 nearest atoms.", "Al is spread evenly over 2 kinds of site, though real atoms may prefer one.", "The formation energy is relative to fcc Ir, fcc Al and hcp Mg.", "Our list of phases has no other structure of this formula, so none was compared."], "structure": {"cell": {"a": 4.464, "c": 8.127}, "sites": [["Ir", "2c", "1/3", "2/3", 0.25], [{"Al": 0.25, "Mg": 0.75}, "2b", 0, 0, 0.25], [{"Al": 0.25, "Mg": 0.75}, "4f", "1/3", "2/3", 0.5787]], "relaxed_in": "r²SCAN", "starting_structure": "one between the relaxed IrAl3 and Mg3Ir, both begun in the structure of IrAl3, which is a calculated one from the Materials Project"}, "values": {"mixing_energy_meV_per_atom": -23.0, "interaction_parameter_eV_per_shared_site": -0.164, "formation_energy_eV_per_atom": -0.459, "density_g_per_cm3": 6.33, "volume_Å3_per_atom": 17.53, "volume_above_vegards_law_percent": -0.3, "mean_nearest_neighbour_distances_Å": {"Ir–Al": 2.72, "Ir–Mg": 2.83, "Al–Al": 2.85, "Al–Mg": 2.9, "Mg–Mg": 2.95}}, "ground_state": {"method": "r²SCAN", "program": "dft", "energy_above_hull_meV_per_atom": 53}, "notes_on_the_results": {"notes": ["By a learned potential, Mg3Ir would distort in this structure and gain 4 meV per atom. Its energy and volume leave that out, while the alloy's cell was free to distort, so the mixing energy may be too low, and the departure from Vegard's law may be the distortion's.", "Among measured and predicted phases the hull is of Mg2IrAl (P6_3/mmc), Mg3Ir2Al (Fd-3m) and Mg11Ir2 (I-43m), and lies 76 meV per atom below the end members in this structure, from which the mixing energy is taken.", "The mixing energy takes the end members on their usual meshes, and would be −21.8 meV per atom with them on the cell's own k-points. In our tests on small cells of metals, the k-points left errors of up to 4 meV per atom in the mixing energy.", "The structure is the supercell's average, in IrAl3's symmetry, and the atoms lie up to 0.63 Å from its sites. A learned potential took the relaxation's first steps, and DFT finished it."]}, "run_times": {"this_property": ["r²SCAN single point, 9 runs (8 atoms): from 4 s (320 k-points, light settings) to 10 s (726 k-points) on 4 vCPUs (AMD EPYC), summing to 58 s.", "r²SCAN single point, 3 runs: from 11 s (8 atoms, 768 k-points) to 2.0 min (64 atoms, 96 k-points) on 16 vCPUs (AMD EPYC), summing to 2.6 min.", "r²SCAN relaxation, 4 runs (8 atoms): from 7 s (144 k-points, 2 steps) to 10 s (144 k-points, 5 steps) on 4 vCPUs (AMD EPYC), summing to 34 s.", "r²SCAN relaxation, 2 runs (4 steps): 7 s (8 atoms, 726 k-points) and 3.3 min (64 atoms, 48 k-points) on 16 vCPUs (AMD EPYC).", "r²SCAN single point with band energies, 2 runs (8 atoms, 405 k-points): 11 s (bands at 155 k-points) and 12 s (bands at 147 k-points) on 4 vCPUs (AMD EPYC).", "r²SCAN single point with density of states (8 atoms, 196 k-points, 1,568-point k-mesh for the density of states): 8 s on 4 vCPUs (AMD EPYC).", "r²SCAN+SOC single point with density of states (8 atoms, 196 k-points, 1,568-point k-mesh for the density of states): 10 s on 16 vCPUs (AMD EPYC).", "The learned potential PET-MAD, first guess at the structure, which DFT may not use (8 atoms): 15 s on 4 vCPUs (AMD EPYC).", "The learned potential PET-MAD, relaxations of the shaken end members, with the choice of their supercell (64 atoms): 80 s on 4 vCPUs (AMD EPYC).", "icet and the learned potential PET-MAD, search for a special quasirandom structure, and its relaxation to start DFT from (64 atoms): 70 s on 4 vCPUs (AMD EPYC).", "Together these used 2.0 vCPU-hours.", "Of these, the runs added for a random alloy's supercell (methods run: r²SCAN, a learned potential) used 1.9 vCPU-hours.", "A calculation may also rest on runs that weren't added for it.", "Its runs, timed or not, include those on its pure end members."]}}